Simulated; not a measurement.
{"formula": "Pb2ZrTiO6", "space_group": "P4mm", "property": "point defect", "of": {"defect": "Al on Ti's site"}, "method": {"name": "HSE06 supercell at one k-point, with the atoms held where r²SCAN left them after a search in PBEsol, and corrected for its size", "program": "VASP 6.6.1, with our DFT code for the band gap and the permittivities, and pydefect 0.10.1 for the correction", "known_error": "Only two deep acceptors' levels were checked, which were 0.06 and 0.13 eV deeper than measured; it binds localised holes less deeply than our study in r²SCAN, by up to 2 eV in the widest gaps."}, "notes": ["Charges from +3 to −1 were calculated, in a supercell of 80 atoms whose images lie 11.3 Å apart. There, at one mean-value k-point, away from Γ, VASP relaxed 16 defect structures with PBEsol, and then, with r²SCAN, the best at each charge that the defect held. A relaxation stops, often at its first step in the second functional, once it is predicted to gain under 4 meV more in the first or 8 meV in the second, and that gain is counted. One that runs out of steps may have up to 50 meV left. The size correction (after Kumagai and Oba) uses a static permittivity of 20 to 161 by axis.", "This Al has no valence electron left to give once the defect's charge is −1, so at +1 the further holes are on the host's atoms, some of which may have formed a new bond. Only the nearest neighbours are listed, so longer bonds may be left out.", "In such a compound of Pb and Ti, HSE06's gap may be too wide as well as too narrow, and the levels' depths err with it.", "The remaining notes are on the crystal's structure and ground state.", "The gap in r²SCAN is typically 20 to 30% too narrow, by our tests.", "With spin–orbit coupling a gap in r²SCAN is usually too narrow, so it needn't be nearer the real one than the gap without."], "caution": "Some of these results are doubtful; see the notes after them.", "structure": {"cell": {"a": 5.646, "c": 4.324}, "sites": [["Pb", "2c", 0.5, 0, 0], ["Zr", "1a", 0, 0, 0.4384], ["Ti", "1b", 0.5, 0.5, 0.4486], ["O", "1a", 0, 0, 0.8948], ["O", "1b", 0.5, 0.5, 0.8516], ["O", "4d", 0.2584, 0.2584, 0.3537]], "relaxed_in": "r²SCAN", "starting_structure": "a calculated one from the Materials Project"}, "values": {"host_band_gap_eV": 3.47, "stable_charges": [1, -1], "transition_levels": [{"charges": "+1/-1", "above_valence_band_eV": 0.5, "below_conduction_band_eV": 2.97}]}, "ground_state": {"method": "r²SCAN", "program": "our DFT code", "energy_above_hull_meV_per_atom": 21, "magnetic_order": "none"}, "notes_on_the_results": {"notes": ["VASP then ran HSE06 on three of the defect's structures and on the perfect cell, with the atoms held. Those are the states that were stable in r²SCAN or might become so, and the hybrid hasn't tested any other charge. The valence-band top is the perfect cell's highest level, moved by r²SCAN's step from its k-point to the true top, and the gap of 3.5 eV is HSE06's by our DFT code. These values leave out spin–orbit coupling, which narrows the ground state's gap by 0.18 eV.", "As the Fermi level rises through the gap, the defect's charge goes from +1 to −1. (+1/−1) lies 0.50 eV above the valence-band top and 2.97 eV below the conduction-band bottom. It takes more than one electron at once (negative U), and there the charge 0 lies 0.28 eV higher.", "Counting from the valence-band top, the study from r²SCAN's energies, in the same gap, has (+1/0) unsettled at 0.35 eV; (0/−1) at 0.42 eV. That study's energy at a charge of 0 isn't plain r²SCAN's, whose self-interaction tends to spread a carrier. The trapped hole's energy is taken from its orbital, as calculated in the same structure without that carrier.", "At a charge of −1, it has 5 O at 1.81 to 1.92 Å, where Ti had 5 O at 1.74 to 1.97 Å. At a charge of +1, it has 6 O at 1.82 to 1.96 Å, where Ti had 5 O at 1.74 to 1.97 Å, and lies 0.6 Å off the site, and one O atom has moved 1.3 Å off its site.", "At a charge of +1, HSE06 leaves a force of 0.8 eV/Å, net of any in the perfect cell, on an atom, so that state might gain up to some tenths of an eV by relaxing. With self-interaction taken out, the study in r²SCAN traps a hole 0.42 eV from the valence-band top, at a charge of 0. Methods can differ by half an eV or more on such a carrier, even on one structure."]}, "run_times": {"this_property": ["Our DFT code, r²SCAN single point (10 atoms, 72 k-points): 4 s on 4 vCPUs (AMD EPYC 9R45).", "Our DFT code, HSE06 single point with band energies (10 atoms, 64 k-points, bands at 2 k-points): 24 s on 16 vCPUs (Intel Xeon 6975P-C).", "Our DFT code, r²SCAN single point with band energies (10 atoms, 175 k-points, bands at 4 k-points): 6 s on 4 vCPUs (AMD EPYC).", "Our DFT code, r²SCAN DFPT Γ-point phonons, permittivity and Born charges with their ground state (10 atoms, 72 k-points, further k-points of its own for the field's response): 61 s on 4 vCPUs (Intel Xeon 6975P-C).", "Our DFT code, r²SCAN DFPT Γ-point phonons with their ground state (10 atoms, 250 k-points): 62 s on 4 vCPUs (Intel Xeon 6975P-C).", "pydefect, finite-size charge corrections, 26 runs: 2 to 4 s each on 4 vCPUs, summing to 78 s.", "Its runs, timed or not, include those on the perfect crystal, and the semilocal search for the defect's structures."]}}